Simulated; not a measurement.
{"material": "amorphous Sn₅₂Zn₄₈ oxide", "nominal_atomic_percent": {"O": 60.32, "Sn": 20.63, "Zn": 19.05}, "how_its_cells_were_made": "The learned potential PET-MAD-S 1.6 cooled 6 melts of about 100 atoms (starting temperature 3300 to 3800 K) at 72 to 220 K/ps, with its pressure corrected to DFT's, to 45% of their starting temperature, and then to 300 K in a few ps. VASP, in r²SCAN+rVV10 without spin, then relaxed each glass's atoms and volume at 0 K. Springs kept the hot anions from pairing. So fast a quench leaves more disorder than a real glass has, and the composition may really crystallise or unmix.", "cell": "Number 4 of 6. One cell's values scatter about the glass's.", "atoms_in_the_cell": {"O": 59, "Sn": 20, "Zn": 19}, "structure": {"method": "A learned potential's quench, last relaxed in r²SCAN+rVV10 by our DFT code.", "cubic_cell_side_angstrom": 10.71, "positions_angstrom": {"O": [[8.21, 2.95, 4.1], [3.98, 7.92, 0.21], [5.47, 8.91, 8.79], [5.37, 2.55, 4.73], [1.28, 1.08, 2.17], [1.09, 6.58, 2.84], [6.29, 4.71, 2.73], [9.03, 9.68, 0.05], [4.41, 8.7, 5.97], [7.81, 10.44, 7.88], [6.65, 1.68, 2.05], [8.71, 10.25, 2.88], [10.41, 3.8, 6.03], [9.45, 6.83, 0.48], [5.59, 10.19, 3.82], [7.36, 7.69, 3.1], [7.96, 0.37, 5.2], [3.98, 0.26, 1.69], [0.23, 1.04, 10.16], [5.0, 0.63, 6.93], [6.51, 6.68, 10.6], [3.09, 10.58, 9.39], [10.31, 1.26, 7.68], [6.62, 9.48, 1.04], [9.26, 4.69, 8.57], [0.28, 1.35, 4.68], [10.61, 8.62, 6.04], [1.01, 3.72, 2.39], [8.05, 1.37, 10.16], [2.59, 2.07, 7.73], [3.17, 7.67, 8.07], [7.71, 5.45, 5.75], [0.23, 9.53, 8.9], [4.95, 5.79, 4.91], [1.39, 8.68, 1.05], [3.62, 8.38, 2.79], [7.61, 8.25, 5.87], [9.29, 1.98, 1.88], [4.52, 3.79, 7.17], [1.4, 5.95, 0.2], [3.67, 2.85, 2.66], [2.35, 2.8, 10.61], [2.09, 10.13, 6.99], [1.87, 4.58, 8.24], [10.33, 4.07, 0.15], [2.17, 6.38, 5.66], [5.51, 6.27, 7.63], [7.35, 2.87, 7.54], [4.93, 2.37, 9.76], [3.77, 5.55, 1.99], [2.55, 3.42, 5.16], [9.09, 4.93, 2.73], [1.58, 9.35, 4.1], [4.25, 5.14, 9.99], [3.23, 0.86, 4.51], [8.22, 7.31, 8.38], [0.18, 6.71, 7.86], [10.01, 6.41, 4.96], [7.24, 4.09, 0.2]], "Sn": [[3.52, 3.56, 8.94], [4.01, 9.76, 7.74], [7.72, 3.47, 2.04], [3.93, 2.15, 6.12], [0.46, 2.37, 0.85], [1.89, 2.27, 3.66], [7.36, 9.36, 4.23], [0.93, 7.54, 4.59], [9.17, 4.58, 4.75], [7.87, 0.26, 1.1], [9.19, 1.23, 3.89], [9.28, 0.11, 9.07], [4.04, 6.78, 6.35], [9.18, 7.17, 6.69], [2.66, 7.17, 1.48], [1.41, 0.63, 8.54], [0.33, 5.28, 9.25], [10.6, 5.53, 1.59], [4.96, 1.3, 3.18], [4.85, 7.04, 9.4]], "Zn": [[2.08, 10.04, 2.16], [6.82, 2.72, 9.49], [4.86, 9.16, 1.51], [0.76, 10.4, 5.57], [7.67, 7.81, 1.09], [5.57, 5.23, 0.9], [6.63, 6.25, 4.09], [9.35, 3.01, 7.55], [6.96, 1.08, 6.78], [10.57, 8.55, 10.7], [3.9, 1.09, 10.7], [3.7, 9.49, 4.38], [2.93, 4.06, 1.21], [1.47, 4.56, 6.32], [6.34, 4.51, 6.87], [1.27, 8.29, 7.78], [4.51, 4.35, 3.72], [7.04, 8.71, 7.77], [8.07, 5.79, 9.73]]}}, "density": {"method": "The volume that VASP's r²SCAN+rVV10 gave after the learned potential's quench.", "known_error": "It was 4% from the measured density (root mean square) in 45 oxide glasses and dense films.", "g_per_cm3": 6.16}, "thermal_conductivity": {"method": "Calculated by the harmonic theory of Allen and Feldman, in r²SCAN+rVV10 without spin, by our plane-wave PAW DFT code. That relaxed the cell's atoms again at its volume, to 0.003 eV/Å, and found its force constants by perturbation theory, at 500 eV and Γ. They were interpolated to 4×4×4 wavevectors, with the long-ranged forces of the Born charges. A mode's diffusivity sums its couplings to the others by the heat flux, and we gave that sum's delta function a Gaussian's standard deviation of 1 meV, which is four spacings of the lower half of the modes. The modes have Bose–Einstein statistics, and the structure is frozen at every temperature. Anharmonicity, the long free paths of sound waves, any electrons' heat and a film's interfaces are left out.", "known_error": "It usually reads low, and it failed its check on films. For about 55 bulk oxide glasses at room temperature, it gave a median 0.8 of the measured value, and 0.65 to 1.1 for eight in ten. About a quarter of those were measured as diffusivities, which we multiplied by our own heat capacities. For 19 oxide and nitride films the median was 0.8 too, but that range was 0.5 to 1.6, and it predicted the changes between one laboratory's films no better than assuming none. In–Zn and In–Ga–Zn oxides read 0.45 to 0.75, and no oxide of Hf or Zr could be checked. Other temperatures are nearly unchecked, and the cold values can be much lower still, as Si₃N₄'s was at 100 K.", "at_300_k_w_per_m_k": 0.799, "along_x_y_and_z_at_300_k_w_per_m_k": [0.802, 0.793, 0.8], "by_temperature_w_per_m_k": {"100 K": 0.453, "150 K": 0.594, "200 K": 0.688, "250 K": 0.753, "300 K": 0.799, "400 K": 0.854, "500 K": 0.884, "600 K": 0.901}}, "dielectric_response": {"method": "Perturbation theory in r²SCAN+rVV10 by our DFT code, on a shifted 2×2×2 mesh, with the ions' part from the harmonic modes at Γ. One soft mode can dominate that part in a cell.", "known_error": "These weren't themselves checked against measurements. In 356 oxide cells both constants were a median 2% above those of a method in VASP, whose static constant erred by about 25% against measured oxides. That one was 1.6 to 1.8 times too high for five of nine films with much La or Zr, and only 0.4 to 0.6 of the four highest measured constants, those of Nb₂O₅, SrTa₂O₆, LaLuO₃ and a bismuth borate.", "electronic_dielectric_constant": 4.19, "static_dielectric_constant": 13.2, "mean_born_charges_e": {"O": -2.05, "Sn": 3.93, "Zn": 2.22}}, "notes_on_the_results": {"remarks": ["1 of the 6 melts showed Bragg peaks at first, and ended amorphous only when cooled again, faster."]}, "run_times": ["r²SCAN+rVV10 relaxation, perturbation theory with a field and Allen–Feldman sums in our DFT code (98 atoms): 708 s on 16 vCPUs (AMD EPYC)."]}